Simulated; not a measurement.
{"formula": "Ga8As7P", "space_group": "F-43m", "property": "point defect", "of": {"defect": "Ce on Ga's site", "site": ["Ga", "16e", 0.6227, 0.6227, 0.6227]}, "method": {"name": "r²SCAN supercell at one k-point, searched from several starting structures in PBEsol, corrected for its size, and set against HSE06's band edges", "program": "VASP 6.6.1, with our DFT code for the band edges and the permittivity, and pydefect 0.10.1 for the correction", "known_error": "Levels of a 4f shell weren't checked against measurement, but in r²SCAN Eu's lay 1.1 and 2.9 eV nearer the valence band, in two crystals, than an empirical model of spectra puts them; formation energies were 0.5 eV off for Schottky and Frenkel pairs, nearly all in halides, and a like calculation of neutral oxygen vacancies was 0.8 eV off."}, "notes": ["Only the nearest neighbours are listed, so longer bonds may be left out.", "The remaining notes are on the crystal's structure and ground state.", "The gap in r²SCAN is typically 20 to 30% too narrow, by our tests."], "caution": "Some of these results are doubtful; see the notes after them.", "structure": {"cell": {"a": 11.278}, "sites": [["Ga", "16e", 0.1251, 0.1251, 0.1251], ["Ga", "16e", 0.6227, 0.6227, 0.6227], ["As", "4a", 0, 0, 0], ["As", "24g", -0.0001, 0.25, 0.25], ["P", "4b", 0.5, 0.5, 0.5]], "relaxed_in": "r²SCAN", "starting_structure": "an ordered model of a disordered alloy, made by putting other elements into a structure from the Materials Project or the Crystallography Open Database and relaxing it with the learned potential PET-OMat"}, "values": {"stable_charges": null, "transition_levels": null, "formation_energy_with_fermi_level_at_valence_band_top_eV": null, "formation_energy_with_fermi_level_in_mid_gap_eV": null}, "ground_state": {"method": "r²SCAN", "program": "our DFT code", "energy_above_hull_meV_per_atom": 3, "magnetic_order": "none"}, "notes_on_the_results": {"notes": ["Charges from +1 to −1 were calculated, in a supercell of 64 atoms whose images lie 11.3 Å apart. There, at one mean-value k-point, away from Γ, VASP relaxed ten defect structures with PBEsol, and then, with r²SCAN, the best at each charge that the defect held. A relaxation stops, often at its first step in the second functional, once it is predicted to gain under 4 meV more in the first or 8 meV in the second, and that gain is counted. One that runs out of steps may have up to 50 meV left. The size correction (after Kumagai and Oba) uses a static permittivity of 13.2. Of two sites it is on the one that is lowest at a charge of +1, by 0.23 eV in PBEsol. Its other charges were started only there, and on another site its levels may differ.", "The band edges are HSE06's, by our DFT code, 1.5 eV apart. Aligned by the mean electrostatic potential, HSE06's valence-band top lies 0.17 eV below r²SCAN's, and its conduction-band bottom 0.24 eV above r²SCAN's, whose gap is 1.08 eV with the supercell's settings. Unless it is said below, a deep level stays put while those edges move, so its depth changes by that edge's shift.", "The defect's levels aren't settled, since at a charge of −1 a run didn't finish or didn't settle.", "The study goes on without counting those runs of the defect, so none of the numbers below is settled. That leaves no calculated state at a charge of −1, though one there may be stable. It may lie far lower, so any formation energy below may be far too high, and any charge beyond those that were calculated is a guess. As the Fermi level rises through the gap, the defect's charge goes from +1 to 0. (+1/0) lies 0.16 eV above the valence-band top and 1.33 eV below the conduction-band bottom. A missing state could only deepen the donor level.", "At a charge of +1, it has 1 P at 2.65 Å, 3 As at 2.71 to 3.26 Å and 3 Ga at 3.17 to 3.20 Å, where Ga had 1 P at 2.40 Å and 3 As at 2.46 Å, and lies 1.2 Å off the site. At a charge of 0, with one unpaired electron and 97% of the atoms' spin on one Ce, it has 1 P at 2.71 Å, 3 As at 2.75 to 3.21 Å and 3 Ga at 3.25 to 3.28 Å, where Ga had 1 P at 2.40 Å and 3 As at 2.46 Å, and lies 1.1 Å off the site.", "Formation energy, not settled: 2.55 eV with the Fermi level in mid-gap (2.39 eV at the valence-band top and 2.55 eV at the conduction-band bottom), under the conditions of growth that favour the defect most, with chemical potentials, counted from the elements at 0 K, of −2.60 eV for Ce and 0.00 eV for Ga, in equilibrium with solid GaP from the Materials Project and solid CeAs from the Materials Project. These energies put the crystal 3 meV per atom above its competing phases of other formulas, which is within the functional's error, so it is taken as level with them, which narrows the chemical potentials' range or fixes them.", "At a charge of +1 the defect can capture an electron from the conduction-band bottom, which frees 1.33 eV. Its luminescence isn't settled, since its levels aren't, so these numbers are only for information. The atoms then move, by 1.9 amu^½ Å in mass-weighted distance, and give 0.18 eV to phonons, so the emission peaks at 1.15 eV. By the forces that set off that motion, the phonons' mean energy is 10 meV, and so the Huang–Rhys factor is 19. That makes the band 0.10 eV wide at half its height in the cold, and 0.23 eV at 300 K. The two states' parabolas cross 1.8 eV up, which is the classical barrier to capture without light. Any error in HSE06's gap passes into these energies.", "At a charge of −1 at least one starting structure didn't settle, or rearranged the whole cell, and is left out. Where Ce has a partly filled d or f shell, its levels are less sure, since r²SCAN misplaces such a shell. Spin–orbit coupling is left out, though it is strong in the f shell of Ce."]}, "run_times": {"this_property": ["Our DFT code, r²SCAN single point (16 atoms, 3×3×3 k-mesh): 8 s on 4 vCPUs (AMD EPYC).", "Our DFT code, HSE06 single point (16 atoms, 4×4×4 k-mesh): 50 s on 16 vCPUs (AMD EPYC).", "Our DFT code, r²SCAN single point with band energies (16 atoms, 4×4×4 k-mesh, bands at 4 k-points): 12 s on 4 vCPUs (AMD EPYC).", "Our DFT code, r²SCAN DFPT Γ-point phonons, permittivity and Born charges with their ground state (16 atoms, 4×4×4 k-mesh, 7×7×7 k-mesh for the density and further k-points of its own for the field's response): 97 s on 16 vCPUs (AMD EPYC).", "pydefect, finite-size charge corrections, 9 runs: 2 s each on 4 vCPUs, summing to 18 s.", "Its runs, timed or not, include those on the perfect crystal, and any on an element, but not those behind its hull of competing phases."]}}